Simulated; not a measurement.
{"material": "amorphous SiO₂/largely crystalline HfO₂ with an oxide layer of 75% Ta and 25% In", "family": "dipole layers between amorphous silica and largely crystalline hafnia", "design": {"dopant": "In", "codopant": "Ta", "share": 75}, "added_cations_1e14_per_cm2": {"In": 1.81, "Ta": 5.44}, "method": "Learned potentials made this structure. NEP89 quenched the two films, and PET-MAD relaxed them, and then, with every mass set to 25 u, melted the middle of the stack at 5000 K, held it at 3200 K for 4.5 ps, cooled it to 1400 K in 9 ps and then to 100 K, and relaxed it. r²SCAN at 500 eV (PAW, Γ point, dipole correction) then relaxed it for up to 12 steps, towards 0.12 eV/Å. Atoms tagged 0 stayed where the potentials put them, and those tagged 2 moved as one body. The undoped stacks' and crystalline oxides' values were calculated beforehand in the DFT code, with the same PAW files. A threshold shift is the vacuum step of a blank, which is the same stack with a layer of HfO₂, less this stack's.", "check_against_measurements": "This method missed its check: for six elements, differences between mean shifts were 0.32 V off, where 0.25 was allowed and predicting no change gives 0.44. That supports a large change's direction, and not its size. The other quantities are unchecked. No measured shift was compared for In.", "limits": "There is no silicon channel, gate metal or fixed charge, and the layer was put at the interface by hand. The potentials have no explicit long-range electrostatics. PET-MAD's energies favour large dipoles more than r²SCAN's do, so it probably exaggerates differences between layers. The slab's free faces can set its gap. The melt's height is fixed by an assumed volume for each oxide, which the added thickness mostly repeats.", "note": "This is one small glass. Its step scatters from glass to glass by 0.6 to 1.2 V, depending on the layer, so only the mean of many is a prediction. A state's shares are as the DFT code divides it among the atoms, and another division would give other shares.", "zero_of_the_shifts": "The blank only adds HfO₂ to HfO₂, which should shift nothing, yet its vacuum step lies 0.26 ± 0.05 V from that of the stack with no layer, for an unknown cause. So the zero of these shifts is unsure by about that much, and those from the blank were mostly more negative than the measured ones. This layer's mean shift is negative from the blank and positive from the stack with no layer, so the calculation doesn't show which way it moves a threshold.", "threshold_shift_of_all_cells_V": {"mean": -0.148, "standard_error": 0.063, "cells": 125, "mean_from_the_stack_with_no_layer": 0.108}, "r2SCAN": {"vacuum_step_hafnia_less_silica_eV": -2.287, "slab_gap_eV": 3.635, "highest_filled_state_shares": {"Si": 0.04, "O": 0.96, "Hf": 0.0, "Ta": 0.0, "In": 0.01}, "lowest_empty_state_shares": {"Si": 0.0, "O": 0.36, "Hf": 0.09, "Ta": 0.52, "In": 0.03}, "threshold_shift_V": 0.354, "largest_force_left_eV_per_angstrom": 0.094, "dopants": {"In": {"effective_coordination_number": 4.52, "oxygen_bond_angstrom": 2.13, "share_of_its_oxygens_on_Si": 0.36, "share_of_its_oxygens_on_Hf": 0.27}, "Ta": {"effective_coordination_number": 4.9, "oxygen_bond_angstrom": 1.927, "share_of_its_oxygens_on_Si": 0.19, "share_of_its_oxygens_on_Hf": 0.62}}, "Si_O_Si_bridges": 44, "oxygens_on_one_Si": 8, "O_O_bonds": 0}, "structure_from_the_learned_potentials": {"cell_angstrom": [10.5, 10.5, 30.0], "elements": "Si O O O O Si Si O O O Si O Si O O Si Si O Si Si O O O O O O O Si O O Si O O O O O O O Si O Si Si O O Si O Si O O O O Si O O O O Si O O O Si O O Si O O Si O O Si Si Si O Hf Hf O O O O O O O O Hf O Hf O O O O O Hf O Hf O Hf O O O O O Hf Hf O O Hf Hf O O O O O Hf Hf O O O O Hf Hf O O O O Hf Hf O O O O Hf Hf O O Hf Hf O Hf Hf O O O Hf O O O O O O O Ta O O O Ta O O O O O Ta O In O O Ta In O Ta Ta", "tags": "00000101101101110010101010110010110000110110010101101101111000011010010022122212111111222121212112212111221211122211112212211211122222211221221111111111111111111111111111", "positions_angstrom": [[2.89, 8.423, 6.008], [7.888, 6.806, 6.356], [8.286, 2.009, 7.335], [9.665, 8.575, 5.86], [4.387, 8.602, 5.433], [9.138, 8.95, 14.551], [6.776, 9.222, 8.89], [4.159, 3.486, 10.027], [0.289, 4.959, 13.196], [8.072, 8.752, 8.026], [0.508, 0.043, 12.726], [10.333, 5.889, 10.765], [1.938, 3.24, 7.075], [7.288, 10.42, 9.89], [1.646, 5.713, 16.55], [9.208, 4.971, 10.037], [1.843, 8.073, 8.549], [3.144, 2.26, 6.596], [7.086, 5.624, 12.202], [1.388, 6.0, 6.55], [5.952, 1.879, 10.782], [4.971, 0.527, 5.843], [1.761, 9.601, 12.224], [1.742, 9.541, 5.651], [9.74, 3.4, 10.211], [8.966, 5.626, 8.545], [7.8, 5.176, 10.824], [9.438, 4.622, 14.059], [0.643, 9.047, 8.008], [0.4, 2.81, 6.771], [0.111, 1.968, 10.315], [2.182, 4.626, 6.312], [4.011, 8.031, 11.779], [8.153, 5.422, 13.407], [7.006, 9.18, 5.598], [5.868, 2.868, 6.287], [1.496, 6.551, 8.082], [10.315, 5.756, 6.252], [2.405, 8.241, 11.659], [6.055, 8.137, 9.887], [8.16, 8.385, 6.432], [6.729, 0.544, 11.335], [9.299, 3.043, 14.087], [10.125, 0.452, 6.38], [8.85, 5.644, 6.921], [1.692, 2.237, 10.697], [0.329, 9.528, 6.47], [2.08, 8.217, 10.085], [4.987, 1.571, 8.347], [4.312, 10.2, 15.07], [1.67, 6.988, 12.36], [9.874, 1.693, 7.352], [10.302, 0.898, 11.497], [5.842, 9.79, 11.925], [2.157, 7.042, 5.573], [6.47, 7.129, 12.217], [5.584, 8.261, 11.443], [2.156, 4.732, 11.162], [3.879, 4.851, 14.92], [5.635, 9.435, 7.763], [4.702, 1.822, 6.754], [6.578, 3.609, 8.649], [3.113, 8.473, 7.625], [0.978, 5.612, 11.887], [1.083, 0.886, 13.958], [1.97, 3.516, 8.66], [2.544, 3.512, 10.164], [10.328, 1.296, 8.837], [8.047, 4.34, 6.457], [5.457, 2.664, 9.471], [7.188, 3.207, 7.179], [5.518, 9.542, 6.15], [3.488, 2.156, 22.74], [10.488, 0.686, 24.133], [1.847, 7.622, 19.102], [6.984, 2.156, 22.744], [5.233, 4.644, 24.509], [5.239, 7.085, 24.56], [5.26, 8.781, 20.783], [5.24, 9.893, 24.506], [7.154, 8.842, 19.05], [1.22, 8.223, 17.106], [8.752, 8.765, 20.899], [3.44, 10.191, 20.414], [9.806, 0.587, 18.465], [0.079, 4.728, 20.348], [10.485, 4.684, 22.552], [10.482, 7.407, 22.747], [10.493, 9.935, 22.548], [1.573, 0.812, 20.146], [1.741, 9.89, 24.503], [5.31, 7.654, 18.989], [3.485, 4.685, 22.554], [3.428, 4.951, 20.424], [10.486, 2.159, 22.746], [6.996, 5.064, 20.455], [1.801, 8.808, 20.893], [3.486, 7.405, 22.75], [8.734, 4.644, 24.508], [8.856, 6.117, 20.598], [6.99, 7.403, 22.741], [1.887, 2.069, 18.397], [5.198, 2.219, 19.348], [5.45, 5.17, 17.007], [1.74, 1.832, 24.556], [3.489, 0.686, 24.131], [3.365, 4.755, 16.942], [8.732, 7.088, 24.567], [5.206, 6.096, 20.46], [6.924, 1.17, 19.025], [8.74, 3.59, 20.75], [3.492, 9.93, 22.549], [6.986, 5.937, 24.136], [8.734, 3.274, 23.035], [5.274, 2.448, 17.239], [3.496, 8.788, 18.953], [1.767, 3.648, 20.958], [0.16, 3.2, 18.916], [6.985, 0.688, 24.135], [8.736, 8.524, 23.032], [5.187, 0.793, 20.811], [1.734, 4.64, 24.508], [8.74, 9.896, 24.5], [7.136, 6.436, 18.861], [8.676, 2.298, 19.049], [1.736, 8.521, 23.032], [9.099, 7.966, 17.322], [3.622, 1.06, 18.846], [3.359, 3.665, 18.82], [5.234, 1.837, 24.562], [5.235, 3.276, 23.034], [5.239, 8.522, 23.033], [1.73, 7.082, 24.562], [6.987, 9.933, 22.551], [10.481, 5.936, 24.138], [6.986, 10.244, 20.49], [5.157, 3.578, 20.896], [1.737, 3.274, 23.032], [3.483, 5.935, 24.139], [8.317, 2.89, 17.107], [8.734, 1.836, 24.562], [6.987, 4.681, 22.553], [10.414, 10.274, 20.529], [5.578, 8.49, 17.047], [9.562, 5.202, 15.603], [10.06, 7.684, 14.961], [9.73, 9.591, 13.187], [5.775, 4.645, 12.432], [6.47, 3.339, 14.926], [3.462, 6.275, 18.564], [4.932, 3.783, 13.894], [6.845, 3.72, 18.952], [1.682, 6.101, 20.445], [7.501, 8.779, 14.584], [6.564, 3.652, 16.91], [2.536, 2.835, 16.564], [8.759, 0.892, 20.74], [7.574, 1.07, 12.574], [10.326, 6.196, 18.552], [0.012, 8.806, 19.132], [0.006, 9.78, 17.243], [6.898, 0.598, 15.907], [2.734, 1.172, 15.113], [9.489, 10.14, 15.683], [1.471, 0.481, 17.012], [5.967, 9.551, 15.592], [7.988, 1.629, 14.487], [3.943, 2.286, 13.7], [8.686, 7.561, 19.238], [10.47, 6.584, 16.534]]}, "structure_after_r2SCAN": {"cell_angstrom": [10.5, 10.5, 30.0], "elements": "Si O O O O Si Si O O O Si O Si O O Si Si O Si Si O O O O O O O Si O O Si O O O O O O O Si O Si Si O O Si O Si O O O O Si O O O O Si O O O Si O O Si O O Si O O Si Si Si O Hf Hf O O O O O O O O Hf O Hf O O O O O Hf O Hf O Hf O O O O O Hf Hf O O Hf Hf O O O O O Hf Hf O O O O Hf Hf O O O O Hf Hf O O O O Hf Hf O O Hf Hf O Hf Hf O O O Hf O O O O O O O Ta O O O Ta O O O O O Ta O In O O Ta In O Ta Ta", "tags": "00000101101101110010101010110010110000110110010101101101111000011010010022122212111111222121212112212111221211122211112212211211122222211221221111111111111111111111111111", "positions_angstrom": [[2.89, 8.423, 6.008], [7.888, 6.806, 6.356], [8.286, 2.009, 7.335], [9.665, 8.575, 5.86], [4.387, 8.602, 5.433], [9.076, 8.891, 14.175], [6.776, 9.222, 8.89], [4.17, 3.441, 10.043], [0.277, 4.993, 13.111], [8.072, 8.752, 8.026], [0.491, 0.002, 12.538], [10.437, 5.933, 10.686], [1.938, 3.24, 7.075], [7.292, 10.406, 9.895], [1.655, 5.75, 16.15], [9.289, 5.01, 10.006], [1.843, 8.073, 8.549], [3.144, 2.26, 6.596], [7.088, 5.648, 12.085], [1.388, 6.0, 6.55], [6.016, 1.891, 10.795], [4.971, 0.527, 5.843], [1.834, 9.653, 12.109], [1.742, 9.541, 5.651], [9.786, 3.442, 10.184], [8.966, 5.626, 8.545], [7.892, 5.254, 10.764], [9.405, 4.582, 13.892], [0.643, 9.047, 8.008], [0.4, 2.81, 6.771], [0.122, 2.005, 10.275], [2.182, 4.626, 6.312], [4.038, 8.017, 11.795], [8.091, 5.395, 13.331], [7.006, 9.18, 5.598], [5.868, 2.868, 6.287], [1.496, 6.551, 8.082], [10.315, 5.756, 6.252], [2.446, 8.246, 11.637], [6.038, 8.141, 9.869], [8.16, 8.385, 6.432], [6.77, 0.53, 11.345], [9.298, 3.016, 13.831], [10.125, 0.452, 6.38], [8.85, 5.644, 6.921], [1.696, 2.244, 10.697], [0.329, 9.528, 6.47], [2.128, 8.157, 10.075], [4.987, 1.571, 8.347], [4.201, 10.162, 14.696], [1.708, 7.011, 12.37], [9.874, 1.693, 7.352], [10.263, 0.903, 11.389], [5.829, 9.796, 11.923], [2.157, 7.042, 5.573], [6.498, 7.15, 12.174], [5.592, 8.269, 11.42], [2.218, 4.734, 11.17], [3.882, 4.781, 14.484], [5.635, 9.435, 7.763], [4.702, 1.822, 6.754], [6.578, 3.609, 8.649], [3.113, 8.473, 7.625], [1.033, 5.645, 11.843], [0.947, 0.84, 13.822], [1.97, 3.516, 8.66], [2.559, 3.505, 10.157], [10.328, 1.296, 8.837], [8.047, 4.34, 6.457], [5.482, 2.65, 9.472], [7.188, 3.207, 7.179], [5.518, 9.542, 6.15], [3.496, 2.297, 22.277], [10.496, 0.827, 23.67], [1.889, 7.728, 18.654], [6.992, 2.297, 22.281], [5.241, 4.784, 24.046], [5.247, 7.226, 24.097], [5.262, 8.904, 20.337], [5.248, 10.034, 24.043], [7.137, 8.933, 18.59], [1.218, 8.268, 16.694], [8.744, 8.899, 20.44], [3.452, 10.295, 19.961], [9.736, 0.603, 18.021], [0.067, 4.825, 19.892], [10.493, 4.825, 22.089], [10.49, 7.548, 22.284], [10.501, 10.076, 22.085], [1.563, 0.912, 19.706], [1.748, 10.031, 24.04], [5.307, 7.723, 18.526], [3.493, 4.826, 22.091], [3.43, 5.076, 19.956], [10.494, 2.3, 22.283], [7.004, 5.154, 19.988], [1.823, 8.92, 20.439], [3.494, 7.546, 22.287], [8.742, 4.784, 24.045], [8.841, 6.24, 20.191], [6.998, 7.544, 22.278], [1.888, 2.175, 17.984], [5.199, 2.318, 18.905], [5.449, 5.257, 16.559], [1.748, 1.973, 24.093], [3.497, 0.827, 23.668], [3.375, 4.788, 16.476], [8.74, 7.229, 24.104], [5.216, 6.2, 20.014], [6.9, 1.263, 18.584], [8.732, 3.706, 20.298], [3.5, 10.071, 22.086], [6.994, 6.078, 23.674], [8.742, 3.414, 22.572], [5.212, 2.587, 16.81], [3.517, 8.901, 18.496], [1.767, 3.751, 20.479], [0.114, 3.268, 18.463], [6.993, 0.829, 23.672], [8.744, 8.664, 22.569], [5.185, 0.914, 20.378], [1.742, 4.781, 24.045], [8.748, 10.037, 24.037], [7.143, 6.516, 18.414], [8.664, 2.365, 18.588], [1.743, 8.662, 22.569], [9.111, 8.027, 16.928], [3.624, 1.169, 18.42], [3.357, 3.765, 18.382], [5.242, 1.978, 24.099], [5.243, 3.416, 22.572], [5.247, 8.662, 22.57], [1.738, 7.223, 24.099], [6.995, 10.074, 22.088], [10.489, 6.077, 23.675], [6.968, 10.342, 20.027], [5.204, 3.705, 20.419], [1.745, 3.415, 22.569], [3.491, 6.076, 23.676], [8.238, 2.728, 16.563], [8.742, 1.977, 24.099], [6.995, 4.822, 22.09], [10.404, 10.383, 20.066], [5.514, 8.387, 16.574], [9.486, 5.135, 15.456], [9.988, 7.621, 14.616], [9.772, 9.433, 12.834], [5.765, 4.682, 12.089], [6.391, 3.289, 14.517], [3.479, 6.373, 18.136], [4.89, 3.692, 13.434], [6.936, 3.811, 18.447], [1.679, 6.205, 19.985], [7.469, 8.72, 14.214], [6.54, 3.734, 16.436], [2.512, 2.885, 16.148], [8.757, 1.022, 20.278], [7.626, 0.97, 12.602], [10.284, 6.233, 18.161], [0.03, 8.87, 18.71], [0.001, 9.818, 16.82], [6.748, 0.468, 15.665], [2.725, 1.168, 14.738], [9.406, 10.144, 15.275], [1.456, 0.531, 16.678], [5.873, 9.485, 15.136], [8.147, 1.548, 14.522], [3.874, 2.202, 13.259], [8.67, 7.661, 18.818], [10.46, 6.584, 16.179]]}, "run_times": ["melt and quench of 2 cells with the learned potential PET-MAD, 64 runs (170 atoms): 2,376 to 5,275 s each on 4 vCPUs (AMD EPYC, Intel Xeon).", "r²SCAN relaxation, 128 runs (170 atoms): 103 to 959 s each on 16 vCPUs (AMD EPYC, Intel Xeon).", "HSE06 single point, 4 runs (170 atoms): 453 to 756 s each on 16 vCPUs (AMD EPYC, Intel Xeon)."]}